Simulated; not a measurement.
{"formula": "Ba3HfTi2O9", "space_group": "P-3m1", "property": "spin–orbit splittings at the band edges", "method": {"name": "r²SCAN with spin–orbit coupling", "program": "dft", "known_error": "In our tests on 11 semiconductors with no atom heavier than tellurium, r²SCAN's split-off energies were typically 5% under the measured ones (in Carrier and Wei, arXiv:cond-mat/0403409), while its gaps are usually too narrow, and its spin splittings have had only one test against measurement (Sakano et al., arXiv:1205.3005)."}, "notes": ["The bands, and so the gap, were made self-consistent with spin–orbit coupling, with no atom moved.", "The crystal has an inversion, which with time reversal keeps every level twofold, so no band's spins are split.", "The remaining notes are on the crystal's structure and ground state.", "The gap in r²SCAN is typically 20 to 30% too narrow, by our tests."], "structure": {"cell": {"a": 5.73, "c": 7.025}, "sites": [["Ba", "1a", 0, 0, 0], ["Ba", "2d", "1/3", "2/3", 0.3279], ["Hf", "1b", 0, 0, 0.5], ["Ti", "2d", "1/3", "2/3", 0.8366], ["O", "3e", 0.5, 0, 0], ["O", "6i", 0.1712, 0.8288, 0.6729]], "relaxed_in": "r²SCAN", "starting_structure": "a calculated one from the Alexandria database"}, "values": {"r²SCAN_gap_without_the_coupling_eV": 2.59, "r²SCAN_gap_with_the_coupling_eV": 2.57, "valence_top_at": "A", "conduction_bottom_at": "Γ", "valence_spin_splitting_meV": 0, "valence_spin_splitting_coefficient_α_eV_Å": 0, "conduction_split_off_energy_eV": 0.057, "conduction_spin_splitting_meV": 0, "conduction_spin_splitting_coefficient_α_eV_Å": 0}, "ground_state": {"method": "r²SCAN", "program": "dft", "energy_above_hull_meV_per_atom": 8, "magnetic_order": "none"}, "notes_on_the_results": {"notes": ["Without the coupling, the valence edge at A has three levels within 6.1 meV. With it, the second pair of levels there lies 4.0 meV lower than the first, and the third 21 meV lower. The closest fit to one threefold level has a split-off energy of 18 meV. That doesn't count as a value, since unrelated levels can fit so small an energy by chance.", "Without the coupling, the conduction edge at Γ has three levels within 1.8 meV. With it, the second pair of levels there lies 1.2 meV higher than the first, and the third 57 meV higher. That fits one threefold level which the crystal field has split, with a split-off energy of 57 meV, though the levels' orbitals weren't examined."]}, "run_times": {"this_property": ["r²SCAN+SOC single point with band energies (15 atoms, 4×4×4 k-mesh, with a search for the band edges over many further k-points): 12 s on 16 vCPUs (AMD EPYC)."]}}